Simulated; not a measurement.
{"formula": "Ba3Sc4O9", "space_group": "R-3m", "property": "point defect", "of": {"defect": "interstitial H"}, "method": {"name": "DD-RSH-CAM supercell at one k-point, with the atoms held where r²SCAN left them after a search in PBEsol, and corrected for its size", "program": "VASP 6.6.1, with our DFT code for the band gap and the permittivities, and pydefect 0.10.1 for the correction", "known_error": "Hydrogen's levels were 0.13 eV from measured ones on average in eight semiconductors, though in wide gaps it came out deep where a shallow state is also seen."}, "notes": ["Charges from +1 to −1 were calculated, in a supercell of 64 atoms whose images lie 10.4 Å apart. There, at one mean-value k-point, away from Γ, VASP relaxed twelve defect structures with PBEsol, and then, with r²SCAN, the best at each charge that the defect held. A relaxation stops, often at its first step in the second functional, once it is predicted to gain under 4 meV more in the first or 8 meV in the second, and that gain is counted. One that runs out of steps may have up to 50 meV left. The size correction (after Kumagai and Oba) uses a static permittivity of 24 to 31 by axis.", "VASP then ran DD-RSH-CAM on four of the defect's structures and on the perfect cell, with the atoms held. Those are the states that were stable in r²SCAN or might become so, and the hybrid hasn't tested any other charge. The valence-band top is the perfect cell's highest level, moved by r²SCAN's step from its k-point to the true top, and the gap of 6.1 eV is DD-RSH-CAM's by our DFT code. DD-RSH-CAM's share of exact exchange falls from 100% at short range to 23% at long range, which is the inverse of the crystal's electronic permittivity, and is half way between at 0.3 Å.", "Only its likeliest places were calculated, so a lower one may have been missed. Only the nearest neighbours are listed, so longer bonds may be left out.", "In our tests on nine oxides of Zn, Cd or main-group metals, DD-RSH-CAM's gap was always wider than the measured one, by 0.7 eV on average. So this gap may be too wide, and levels may lie nearer one edge or both than is given.", "The remaining notes are on the crystal's structure and ground state.", "The gap in r²SCAN is typically 20 to 30% too narrow, by our tests."], "values": {"host_band_gap_eV": 6.1, "stable_charges": [1, -1], "transition_levels": [{"charges": "+1/-1", "above_valence_band_eV": 3.93, "below_conduction_band_eV": 2.17}]}, "structure": {"cell": {"a": 5.789, "c": 23.816}, "sites": [["Ba", "3a", 0, 0, 0], ["Ba", "6c", 0, 0, 0.4211], ["Sc", "6c", 0, 0, 0.1577], ["Sc", "6c", 0, 0, 0.2821], ["O", "9e", 0.5, 0, 0], ["O", "18h", 0.1614, 0.8386, 0.7769]], "relaxed_in": "r²SCAN", "starting_structure": "a calculated one, made by putting other elements into a structure from the Materials Project or the Crystallography Open Database and relaxing it with the learned potential PET-OMat"}, "ground_state": {"method": "r²SCAN", "program": "our DFT code", "energy_above_hull_meV_per_atom": 0, "magnetic_order": "none"}, "notes_on_the_results": {"notes": ["As the Fermi level rises through the gap, the defect's charge goes from +1 to −1. (+1/−1) lies 3.93 eV above the valence-band top and 2.17 eV below the conduction-band bottom. It takes more than one electron at once (negative U), and there the charge 0 lies 1.32 eV higher.", "Counting from the valence-band top, the study from r²SCAN's energies, in HSE06's gap of 5.0 eV, has (+1/−1) at 3.01 eV. That puts (+1/−1) 1.95 eV below HSE06's conduction-band bottom.", "At a charge of +1, it has 1 O at 0.99 Å. At a charge of −1, it has 2 Sc at 2.17 Å, 2 O at 2.33 Å and 2 Ba at 2.38 Å."]}, "run_times": {"this_property": ["Our DFT code, r²SCAN DFPT permittivity and Born charges with their ground state (16 atoms, 49 k-points, further k-points of its own for the field's response): 9 s on 16 vCPUs (AMD EPYC).", "Our DFT code, RPA@r²SCAN dielectric matrix at one q-point with its ground state (16 atoms, 4 k-points, 961 empty bands, 150 eV screening cutoff): 15 s on 16 vCPUs (AMD EPYC).", "Our DFT code, DD-RSH-CAM single point (16 atoms, 25 k-points): 34 s on 16 vCPUs (AMD EPYC).", "Our DFT code, DD-RSH-CAM's screened stand-in single point with band energies (16 atoms, 25 k-points, bands at 4 k-points): 68 s on 16 vCPUs (AMD EPYC).", "Our DFT code, r²SCAN single point (16 atoms, 49 k-points): 5 s on 4 vCPUs (AMD EPYC).", "Our DFT code, HSE06 single point with band energies (16 atoms, 25 k-points, bands at 4 k-points): 52 s on 16 vCPUs (AMD EPYC).", "Our DFT code, r²SCAN single point with band energies (16 atoms, 108 k-points, bands at 4 k-points): 9 s on 4 vCPUs (AMD EPYC).", "Our DFT code, r²SCAN DFPT Γ-point phonons, permittivity and Born charges with their ground state (16 atoms, 49 k-points, further k-points of its own for the field's response): 27 s on 16 vCPUs (AMD EPYC).", "pydefect, finite-size charge corrections, 18 runs: 2 to 3 s each on 4 vCPUs (AMD EPYC), summing to 40 s.", "Its runs, timed or not, include those on the perfect crystal, and the semilocal search for the defect's structures."]}}